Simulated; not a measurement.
{"formula": "SnReF6", "space_group": "Fm-3m", "property": "relaxed structure and formation energy", "method": {"name": "r²SCAN", "program": "our DFT code", "known_error": "On oxides and halides in our tests, it missed measured formation enthalpies by 0.07 eV per atom and volumes by 1% on average. Its competing phases and elements may have used any of our builds. Put on one zero, their energies agreed within 0.13 meV per atom in nine of ten, but about one magnetic run in fifty ended in another state."}, "notes": ["A learned potential took the relaxation's first steps, and DFT finished it. No distortion of lower symmetry was looked for, except any that an order of spins or orbitals brings, so the crystal may be unstable against one.", "The values with spin–orbit coupling rest on a further run, with no atom moved and the spins started along c. All the others leave it out. In our tests on six compounds, our DFT code and VASP differed by 0.01 eV per atom on average in the coupling's effect on the formation energy.", "The hull is built from a list of measured and predicted phases of these elements, in the same method. Most of those were relaxed by a learned potential and then loosely by DFT, which in a few left the potential's cell as it was.", "In our tests the cohesive energies of 22 transition metals missed by 0.4 eV per atom on average, and a compound carries its elements' errors in proportion.", "Its gap is called direct or indirect in the zone of the magnetic cell, which is twice as large as the crystal's primitive cell and folds its bands.", "With spin–orbit coupling a gap in r²SCAN is usually too narrow, so it needn't be nearer the real one than the gap without.", "The magnetic orders were compared without spin–orbit coupling, which is strong on Re, and can change which is lowest.", "r²SCAN can choose the wrong magnetic order, or give one to a crystal that really has none."], "caution": "Some of these results are doubtful; see the notes after them.", "structure": {"cell": {"a": 8.679}, "sites": [["Sn", "4a", 0, 0, 0], ["Re", "4b", 0.5, 0.5, 0.5], ["F", "24e", 0.2739, 0, 0]], "relaxed_in": "r²SCAN", "before_relaxation": {"source": "a calculated one, made by putting other elements into a structure from the Materials Project or the Crystallography Open Database and relaxing it with the learned potential PET-OMat", "space_group": "Fm-3m", "cell": {"a": 8.779}, "sites": [["Sn", "4a", 0, 0, 0], ["Re", "4b", 0.5, 0.5, 0.5], ["F", "24e", 0.274, 0, 0]]}}, "values": {"formation_energy_eV_per_atom": -2.302, "energy_above_hull_meV_per_atom": 68, "cohesive_energy_eV_per_atom": 4.31, "band_gap_eV": 2.67, "gap_is_direct": false, "least_direct_gap_eV": 2.71, "density_g_per_cm3": 4.26, "volume_Å3_per_atom": 20.43, "magnetic_order": "antiferromagnetic", "kind_of_order_is_decided_in_this_method": true, "net_moment_μB_per_formula_unit": 0.0, "formation_energy_with_spin_orbit_eV_per_atom": -2.289, "band_gap_with_spin_orbit_eV": 2.24, "dimensions_of_bonding": 3, "is_polar": false, "nearest_neighbours_Å": {"Re–F": 1.96, "Sn–F": 2.38}, "neighbours": {"Sn": "6 F at 2.38 Å [SnF₆ octahedron]", "Re": "6 F at 1.96 Å [ReF₆ octahedron]", "F": "1 Re at 1.96 Å and 1 Sn at 2.38 Å (Re–F–Sn 180°)"}, "lowest_mixture_of_other_formulas": [{"formula": "SnF3", "space_group": "C2/c", "share_of_atoms": 0.5, "formation_energy_eV_per_atom": -2.605, "structure_is_by_analogy": true}, {"formula": "ReF4", "space_group": "P-1", "share_of_atoms": 0.469, "formation_energy_eV_per_atom": -2.279, "structure_is_from": "our own calculations"}, {"formula": "Re", "share_of_atoms": 0.031}], "energy_above_that_mixture_meV_per_atom": 68}, "notes_on_the_results": {"notes": ["Through its 6 F, Sn shares corners with 6 Re. Through its 6 F, Re shares corners with 6 Sn.", "The formation energy is relative to grey Sn, hcp Re and F₂ molecules.", "Another structure of this formula, one built by analogy with a form of MnSnF₆, in space group R-3, lies 14 meV per atom below the crystal. That structure has a formation energy of −2.316 eV per atom and 16.4 Å³ per atom, and is listed with 8 atoms in its primitive cell. On its own mesh of k-points, that structure's gap is 2.3 eV in r²SCAN (a full calculation may find another magnetic order, and a gap that differs by about 1 eV).", "Without a U, the gap in r²SCAN of a compound with moments on an open d shell can be several times too narrow."]}, "run_times": {"relaxation_and_ground_state": ["Our DFT code, r²SCAN single point, 7 runs: from 2 s (8 atoms, 4×4×4 k-mesh, light settings) to 22 s (16 atoms, 108 k-points, spin-polarised) on 4 vCPUs, summing to 55 s.", "Our DFT code, r²SCAN relaxation (8 atoms, 4×4×4 k-mesh, spin-polarised, 5 steps): 6 s on 4 vCPUs (AMD EPYC).", "Our DFT code, r²SCAN single point with band energies, 2 runs (16 atoms, 108 k-points, spin-polarised): 14 s (bands at 35 k-points) and 19 s (bands at 40 k-points) on 16 vCPUs (Intel Xeon).", "Our DFT code, r²SCAN single point with band energies (16 atoms, 25 k-points, bands at 8 k-points, spin-polarised): 15 s on 4 vCPUs (Intel Xeon).", "Our DFT code, r²SCAN+SOC single point with band energies, 2 runs (16 atoms, 25 k-points): 17 s (bands at 8 k-points) and 34 s (with a search for the band edges over many further k-points) on 16 vCPUs (Intel Xeon).", "Together these used 27 vCPU-minutes."]}}